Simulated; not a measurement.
{"film": "hydrogenated amorphous carbon (a-C:H) with 36% H", "guest": "Pt", "method": "Plane-wave PAW DFT in our DFT code, at Γ, in fixed periodic cells with one added atom of the guest. Many starts were proposed by a learned potential, and r²SCAN found every structure here, with a cutoff of 330 eV, coarse grids and a held total spin. Energies are single points at those structures, with a free spin and the program's search for lower electronic states, in r²SCAN, r²SCAN+rVV10 and PBEsol at 570 eV, and in HSE06 and DD-PBE0 at 510 eV. (The cutoffs are smooth, and the program's warnings quote their upper ends, 10% higher.) Another method may prefer another site, spin or path than r²SCAN's. DD-PBE0 is PBE0 with 1/ε∞ of exact exchange, here 0.27. A full shell with a wide gap was tested for a magnetic state only in r²SCAN. There is no spin–orbit coupling, and no thermal or zero-point term. A cell's highest filled and lowest empty Kohn–Sham levels are given where they lie at the guest, shifted for its images, which can put them outside the gap.", "cells": "The film is modelled by 5 periodic cells, with no surface, which were chosen from 12 for a low energy and a wide gap. Each was built from chosen groups, with no dangling bond, by Wooten, Winer and Weaire's bond switching on our own rough springs, at a chosen 1.75 g/cm³, so its chemistry is assumed, and a deposited film has more defects. The learned potential PET-MAD-S 1.6 then relaxed each, with or without a brief anneal, and kept whichever of 20 or more local disturbances lowered it, and r²SCAN+rVV10 relaxed it to zero stress. This record uses 2 of them.", "check_against_measurements": "We found no measured energy of solution or charge level to check these against. Ten ions' bonds in silica, two silicate glasses and As₂Se₃ were a mean of 3.7% from those in X-ray absorption, and mostly too long, which missed our mark of 3%. The measured ions have compensating charges nearby, which these lack, and six are in a glass of another composition.", "known_errors": "Cells scatter by a median 0.14 eV, and in 10 trials another seed's first search moved the stablest energy by a mean of 0.15 eV (each about 6% of a typical one), and at worst by 0.65 eV. In cells four times as large, 9 energies at charge +1 moved by a mean of 0.02 eV (about 1%), 16 at +2 by 0.10 eV (2%), and 10 at higher charges by 0.25 eV (5%), and at worst by 0.53 eV. About a tenth of charged sites have a potential that is centred away from the guest, and can be further off. VASP's r²SCAN, at the same structures, differed from 21 energies of solution by a mean of 0.04 eV (1.5%). A search twice as hard found a site over 0.1 eV lower for 16 of 81 charges, and ended that much higher for 3. Real films have rarer and deeper sites, and other defects, than a few small cells do, and their density may differ.", "film_alone": {"atoms_in_a_cell": {"C": 96, "H": 54}, "density_g_per_cm3": 1.75, "r²SCAN_permittivity_at_Γ_as_a_median_of_three_cells": {"static": 3.82, "optical": 3.73}, "gap_at_Γ_eV": {"r²SCAN": 2.42, "r²SCAN+rVV10": 2.41, "PBEsol": 2.22, "HSE06": 3.15, "DD-PBE0": 4.03}}, "definitions": "An energy of solution is that of moving one atom from its own crystal (fcc Pt, relaxed in each semilocal method on a dense mesh), or from the vacuum, to the lowest site found in a cell. Any electrons go to or from the middle of that method's gap. A real contact sets another Fermi level, and each eV higher adds the charge × 1 eV, so a negative energy needn't mean that the metal dissolves. A charge is the whole cell's, and needn't be the guest's oxidation state. Its images are corrected by Kumagai and Oba's scheme. Charges from −1 to +2 were tried. A learned potential relaxed over 100 starts in a cell, in its voids and its bonds, and at each charge r²SCAN relaxed the lowest few and some others. In cell 2 r²SCAN also started from low sites found there for Ru. The guest replaces no atom, so a slow reaction with the film could end lower. A charge has values only if r²SCAN leaves no loose electron, hole or spin in the film in at least half of the cells, though the film's own bonds may take up or give a pair of electrons. A level under 0 or over the gap lies in a band. Two of the film's atoms count as bonded up to 0.33 Å over their covalent radii's sum, unless both are Si, Ge, B or P and they share two or more N, O or C neighbours. A bond is listed as broken or made only if their distance also changes by over 0.5 Å, and a metal's contacts with metals, Si or Ge aren't listed.", "stablest_charge_at_mid-gap": {"r²SCAN": "0", "r²SCAN+rVV10": "0", "PBEsol": "0", "HSE06": "0", "DD-PBE0": "0"}, "its_mean_energy_of_solution_eV": {"from_its_crystal": {"r²SCAN": 1.22, "r²SCAN+rVV10": 1.19, "PBEsol": 1.18}, "from_the_free_atom": {"r²SCAN": -4.44, "r²SCAN+rVV10": -4.92, "PBEsol": -5.23, "HSE06": -3.78, "DD-PBE0": -3.73}}, "references'_moments_μB": {"the_free_atom": 2.0}, "mean_charge_levels_over_the_valence_edge_eV": {"r²SCAN": {"+1/0": -0.25}, "r²SCAN+rVV10": {"+1/0": -0.25, "0/−1": 2.73}, "PBEsol": {"+1/0": -0.3, "0/−1": 2.69}, "HSE06": {"+1/0": 0.01, "0/−1": 3.25}, "DD-PBE0": {"+1/0": 0.43, "0/−1": 3.72}}, "methods_agree_on": {"the_stablest_charge": true, "the_sign_from_its_crystal": true, "the_sign_from_the_free_atom": true}, "by_charge": {"−1": {"mean_from_its_crystal_eV": {"PBEsol": 2.76}, "mean_from_the_free_atom_eV": {"r²SCAN": -2.93, "r²SCAN+rVV10": -3.39, "PBEsol": -3.65, "HSE06": -2.1, "DD-PBE0": -2.03}, "r²SCAN_lowest_sites": {"cell 1": {"from_its_crystal_eV": 2.41, "charge_correction_in_that_eV": 0.51, "film's_bonds_changed": "none", "neighbours_Å": "C 2.02, C 2.08, C 2.08, C 2.13", "guest's_Bader_charge_e": -0.03, "cell's_moment_μB": 1.0, "guest's_Hirshfeld_moment_μB": 0.32}, "cell 2": {"charge_correction_in_that_eV": 0.52, "film's_bonds_changed": {"broken": {"C–H": 1}}, "neighbours_Å": "H 1.61, C 2.07, C 2.21, C 2.22", "guest's_Bader_charge_e": -0.01, "cell's_moment_μB": 1.0, "guest's_Hirshfeld_moment_μB": 0.16, "atoms_within_3.6_Å_of_the_guest_xyz": "H 1.36 0.28 -0.81; C -1.79 -0.65 -0.81; C -1.33 -0.70 1.62; C -2.15 -0.16 0.53; H 1.01 -1.21 1.63; H -1.70 -1.73 -0.89; C -1.07 0.22 2.63; C -2.23 -0.07 -2.14; H 1.36 -0.41 -2.89; H 0.63 -3.12 0.50; C -2.97 0.96 0.88; C -1.70 1.28 -2.48; H 3.20 -0.69 -0.28; C 1.24 -2.12 2.20; H -0.09 3.32 0.38; C -1.34 -2.22 2.16; H -1.33 -3.12 0.07; H -0.07 -1.47 -3.15"}}}, "0": {"mean_from_its_crystal_eV": {"r²SCAN": 1.22, "r²SCAN+rVV10": 1.19, "PBEsol": 1.18}, "mean_from_the_free_atom_eV": {"r²SCAN": -4.44, "r²SCAN+rVV10": -4.92, "PBEsol": -5.23, "HSE06": -3.78, "DD-PBE0": -3.73}, "r²SCAN_lowest_sites": {"cell 1": {"from_its_crystal_eV": 1.11, "film's_bonds_changed": "none", "neighbours_Å": "C 2.02, C 2.08, C 2.11, C 2.15", "guest's_Bader_charge_e": 0.13, "cell's_moment_μB": 0, "atoms_within_3.6_Å_of_the_guest_xyz": "C 0.19 -1.88 0.71; C 1.04 -0.85 -1.59; C 0.43 0.37 -2.03; C -0.65 -1.21 1.66; H 0.82 2.31 0.46; H 1.22 -2.04 1.04; H -1.72 -1.40 1.59; H 1.07 1.21 -2.25; C 0.18 -2.08 -1.88; C -0.21 -2.80 -0.47; H -1.72 2.33 0.18; C -0.76 0.10 -2.96; C 2.52 -1.04 -1.39; H 0.97 -0.62 2.84; H 2.67 -1.52 -0.42; C -0.10 -0.84 3.01; H 3.01 -0.07 -1.32; H -2.28 0.38 2.35; C -2.78 -0.33 -1.73; C -0.99 -1.47 -2.80; C -2.10 0.65 -2.55; C -2.26 -1.56 -1.99; C 0.69 3.17 1.15; H 0.32 2.75 2.09; H -0.11 1.29 3.32"}, "cell 2": {"from_its_crystal_eV": 1.34, "film's_bonds_changed": "none", "neighbours_Å": "H 1.98, C 2.10, C 2.14, C 2.16, C 2.21, C 2.69", "guest's_Bader_charge_e": 0.16, "cell's_moment_μB": 0}}}, "+1": {"mean_from_its_crystal_eV": {"r²SCAN": 2.68, "r²SCAN+rVV10": 2.64, "PBEsol": 2.59}, "mean_from_the_free_atom_eV": {"r²SCAN": -2.98, "r²SCAN+rVV10": -3.46, "PBEsol": -3.82, "HSE06": -2.21, "DD-PBE0": -2.15}, "r²SCAN_lowest_sites": {"cell 1": {"from_its_crystal_eV": 2.78, "charge_correction_in_that_eV": 0.28, "film's_bonds_changed": "none", "neighbours_Å": "C 2.02, C 2.09, C 2.11, C 2.15", "guest's_Bader_charge_e": 0.17, "cell's_moment_μB": 1.0, "guest's_Hirshfeld_moment_μB": 0.08, "atoms_within_3.6_Å_of_the_guest_xyz": "C 0.21 -1.88 0.72; C 1.06 -0.84 -1.59; C 0.46 0.38 -2.02; C -0.63 -1.21 1.67; H 0.87 2.33 0.44; H 1.24 -2.03 1.04; H -1.70 -1.41 1.60; H 1.10 1.22 -2.24; C 0.22 -2.08 -1.88; C -0.17 -2.79 -0.47; H -1.68 2.34 0.18; C -0.72 0.12 -2.96; H 1.00 -0.62 2.83; C 2.54 -1.04 -1.38; H 2.69 -1.52 -0.41; C -0.07 -0.84 3.01; C -2.76 -0.29 -1.75; H -2.25 0.39 2.35; C -0.95 -1.46 -2.80; H 3.03 -0.06 -1.30; C -2.05 0.66 -2.53; C -2.20 -1.55 -1.99; C 0.73 3.17 1.15; H 0.36 2.73 2.08; H -0.08 1.30 3.32"}, "cell 2": {"from_its_crystal_eV": 2.59, "charge_correction_in_that_eV": 0.38, "film's_bonds_changed": "none", "neighbours_Å": "H 2.09, C 2.13, C 2.15, C 2.17, C 2.21, C 2.23", "guest's_Bader_charge_e": 0.27, "cell's_moment_μB": 1.0, "guest's_Hirshfeld_moment_μB": 0.26}}}}, "charges_with_no_value": {"+2": "In r²SCAN a hole lies in the film, or in a new bond between its anions, in most or all of the cells."}, "doubts": ["Some of these results are doubtful; see the notes after them."], "notes_on_the_results": {"doubts": ["At charge −1 in cell 2, the film ends 0.69 eV lower in r²SCAN once the guest is taken out again, and that gain isn't counted.", "At charge +1 in cell 1, in r²SCAN, r²SCAN+rVV10, PBEsol, HSE06 and DD-PBE0, a hole lies in the film, or in a new bond between its anions."]}, "run_times": ["the guest's starting places, by geometry alone, 2 runs: 15 s each on 4 vCPUs (AMD EPYC 9755).", "relaxations with a learned potential, and not DFT, 16 runs (151 atoms): 5 to 20 s each on one shared H100.", "relaxations at each charge, in r²SCAN at the searches' cutoff, in our DFT code, 2 runs (151 atoms): 102 to 114 s each on one H100.", "single points in r²SCAN, then r²SCAN+rVV10, then PBEsol, with the search for lower states, in our DFT code, 8 runs (150 to 151 atoms): 64 to 294 s each on 8 vCPUs (AMD EPYC, AMD EPYC 9755).", "single points in HSE06, then DD-PBE0, with the search for lower states, in our DFT code, 2 runs (150 atoms): 14 s each on one H200.", "relaxations of the film with the guest taken out, in r²SCAN at the searches' cutoff, in our DFT code, 2 runs (150 atoms): 172 to 181 s each on 4 vCPUs (AMD EPYC 9755).", "single points in HSE06, then DD-PBE0, with the search for lower states, in our DFT code, 6 runs (151 atoms): 25 to 48 s each on one H100.", "relaxations at each charge, in r²SCAN at the searches' cutoff, in our DFT code, 3 runs (151 atoms): 113 to 168 s each on 4 vCPUs (AMD EPYC 9755).", "single points in r²SCAN, with the search for lower states, in our DFT code (150 atoms): 58 s on 8 vCPUs (AMD EPYC 9755).", "the free atom in r²SCAN, in our DFT code (1 atoms): 597 s on 8 vCPUs (Intel Xeon).", "the free atom in r²SCAN+rVV10, in our DFT code (1 atoms): 1,055 s on 8 vCPUs (Intel Xeon).", "the free atom in PBEsol, in our DFT code (1 atoms): 42 s on 8 vCPUs (AMD EPYC).", "the free atom in HSE06, in our DFT code (1 atoms): 280 s on 8 vCPUs (Intel Xeon).", "the free atom in DD-PBE0, in our DFT code (1 atoms): 128 s on 8 vCPUs (AMD EPYC 9755).", "the guest's own crystal, relaxed in r²SCAN, in our DFT code (1 atoms): 18 s on 8 vCPUs (Intel Xeon).", "the guest's own crystal, relaxed in r²SCAN+rVV10, in our DFT code (1 atoms): 19 s on 8 vCPUs (Intel Xeon).", "the guest's own crystal, relaxed in PBEsol, in our DFT code (1 atoms): 13 s on 8 vCPUs (Intel Xeon)."]}